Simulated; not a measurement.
{"formula": "C8H18Cl4Si2", "space_group": "P-1", "property": "band gap", "method": {"name": "HSE06, without phonons or spin–orbit coupling, but for the values that name the coupling", "program": "dft", "known_error": "In our tests on crystals of molecules or rare-gas atoms, HSE06's gap was 2 to 4.6 eV narrower than our G₀W₀'s and 3.8 narrower than one measured band gap, though 0.3 above one edge of absorption."}, "notes": ["Coordinates of k are in the reciprocal axes of the conventional cell."], "structure": {"cell": {"a": 6.581, "b": 7.354, "c": 8.675, "alpha": 94.83, "beta": 108.12, "gamma": 112.17}, "sites": [["Si", "2i", 0.017, 0.0192, 0.1405], ["C", "2i", 0.0645, 0.27, 0.255], ["C", "2i", 0.0688, 0.2548, 0.431], ["C", "2i", 0.1366, 0.6755, 0.8376], ["C", "2i", 0.3014, 0.4318, 0.2652], ["H", "2i", 0.1007, 0.8526, 0.5704], ["H", "2i", 0.1071, 0.403, 0.5001], ["H", "2i", 0.1075, 0.5299, 0.7697], ["H", "2i", 0.1447, 0.6612, 0.9635], ["H", "2i", 0.2061, 0.2114, 0.5003], ["H", "2i", 0.3087, 0.7872, 0.847], ["H", "2i", 0.3023, 0.4513, 0.142], ["H", "2i", 0.3322, 0.5764, 0.336], ["H", "2i", 0.4496, 0.3972, 0.328], ["Cl", "2i", 0.2882, 0.2038, 0.857], ["Cl", "2i", 0.2965, 0.9561, 0.2693]], "relaxed_in": "r²SCAN+rVV10", "starting_structure": "a measured one from the Crystallography Open Database"}, "values": {"band_gap_eV": 5.56, "gap_type": "indirect", "valence_top_at": "zone-boundary point k = (0.5, −0.5, 0)", "conduction_bottom_at": "zone-boundary point k = (0, 0, 0.5)", "least_direct_gap_eV": 5.59, "least_direct_gap_at": "zone-boundary point k = (0, 0, 0.5)", "band_gap_with_spin_orbit_eV": 5.56}, "ground_state": {"method": "r²SCAN+rVV10", "program": "dft", "energy_above_hull_meV_per_atom": 49, "band_gap_eV": 4.73, "magnetic_order": "none"}, "notes_on_the_results": {"notes": ["Spin–orbit coupling doesn't change the gap in r²SCAN on this structure, and so is taken not to change HSE06's.", "The remaining notes are on the crystal's structure and ground state.", "Its volume ends 6% smaller than in the measured structure from which it began. The calculation leaves out thermal and zero-point expansion."]}, "run_times": {"this_property": ["HSE06 single point with band energies (32 atoms, 18 k-points, bands at 10 k-points): 15 s on 16 vCPUs (AMD EPYC).", "r²SCAN single point, 2 runs (32 atoms): 7 s (36 k-points) and 13 s (120 k-points) on 16 vCPUs (AMD EPYC).", "r²SCAN single point with band energies, 2 runs (32 atoms, 36 k-points): 9 s (bands at 68 k-points) and 10 s (bands at 131 k-points) on 16 vCPUs (AMD EPYC).", "r²SCAN+SOC single point with band energies (32 atoms, 36 k-points, with a search for the band edges over many further k-points): 15 s on 16 vCPUs (AMD EPYC).", "Together these used 18 vCPU-minutes.", "Of these, the runs added for a study of the band edges with spin–orbit coupling (methods run: r²SCAN, r²SCAN+SOC) used 14 vCPU-minutes.", "A calculation may also rest on runs that weren't added for it."]}}